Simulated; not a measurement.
{"series": "dissociative adsorption, as the site's atoms change (reaction: PH₃(g) → PH₂* + H*; crystal: Ge; face: (001)-2×1; cover of the other sites: H; site: the two atoms of one dimer)", "what_changes": "the site's atoms", "about": "These values are gathered from the members' own records, and the series may have further members that aren't given here. A pair of members is compared in the methods that have both. The methods disagree on it if two put it in opposite orders, each by more than any stated margin, and it's otherwise too close to tell if one is within that margin. Signs are counted likewise. A percentage is null where the mean size is within the margin. Agreement between methods doesn't show that they're right.", "quantities": [{"quantity": "the barrier from the lowest earlier minimum on the surface to the saddle, in eV", "methods_and_checks": ["Plane-wave PAW DFT on slabs in the DFT code, with no zero-point terms. A learned potential proposed the structures, r²SCAN+rVV10 converged them, and any other method is a single point on those. This sort of step missed our check against measurements. Against 3 measured activation energies of hydrides' and HCl's sticking on Si(001) and Ge(001), with zero-point terms added and the lowest of our mechanisms for each, r²SCAN+rVV10 was off by 0.33 eV on average (98% of their mean size), and too low in each. On the same structures the error was 0.26 eV (77%) in HSE06-D3(BJ), 0.21 eV (62%) in rev-vdW-DF2, 0.19 eV (57%) in RPBE. An apparent activation energy of sticking is only a rough measure of the saddle's energy from the gas. RPBE has no dispersion term, so can put a state that dispersion binds, as it does a large adsorbed molecule, far too high. The methods' agreement is therefore also counted without it. A value “on a cluster” is a hybrid's on the slab, corrected to the named method on a cluster that is cut from it, and so isn't independent of that hybrid's."], "members": [{"member": "at the two atoms of one dimer (bare Ge and bare Ge)", "r²SCAN+rVV10": 0.76, "HSE06-D3(BJ)": 0.86, "rev-vdW-DF2": 0.83, "RPBE": 0.82, "ωB97M-V on a cluster": 1.12}, {"member": "at the two atoms of one dimer (bare Ge and bare Sn)", "note": "Its reaction energy is for the product in which PH₂ goes to the Sn atom and H to the Ge atom, and its other values are for a path on which PH₂ goes to the Ge atom and H to the Sn atom.", "r²SCAN+rVV10": 0.98, "HSE06-D3(BJ)": 1.11, "rev-vdW-DF2": 1.03, "RPBE": 1.01, "ωB97M-V on a cluster": 1.36}], "agreement": {"margin": 0.03, "all methods but RPBE and ωB97M-V on a cluster": {"on_each_member's_sign": {"agree": 2, "disagree": 0}, "on_each_pair's_order": {"agree": 1, "disagree": 0}}, "all methods": {"on_each_member's_sign": {"agree": 2, "disagree": 0}, "on_each_pair's_order": {"agree": 1, "disagree": 0}}, "HSE06-D3(BJ) against r²SCAN+rVV10": {"on_each_member's_sign": {"agree": 2, "disagree": 0}, "on_each_pair's_order": {"agree": 1, "disagree": 0}, "mean_difference": 0.115, "mean_absolute_difference_as_percent_of_the_mean_size": 13.2, "mean_absolute_difference_in_changes_between_members_as_percent_of_their_mean_size": 13.6}, "rev-vdW-DF2 against r²SCAN+rVV10": {"on_each_member's_sign": {"agree": 2, "disagree": 0}, "on_each_pair's_order": {"agree": 1, "disagree": 0}, "mean_difference": 0.06, "mean_absolute_difference_as_percent_of_the_mean_size": 6.9, "mean_absolute_difference_in_changes_between_members_as_percent_of_their_mean_size": 9.1}, "RPBE against r²SCAN+rVV10": {"on_each_member's_sign": {"agree": 2, "disagree": 0}, "on_each_pair's_order": {"agree": 1, "disagree": 0}, "mean_difference": 0.045, "mean_absolute_difference_as_percent_of_the_mean_size": 5.2, "mean_absolute_difference_in_changes_between_members_as_percent_of_their_mean_size": 13.6}, "ωB97M-V on a cluster against r²SCAN+rVV10": {"on_each_member's_sign": {"agree": 2, "disagree": 0}, "on_each_pair's_order": {"agree": 1, "disagree": 0}, "mean_difference": 0.37, "mean_absolute_difference_as_percent_of_the_mean_size": 42.5, "mean_absolute_difference_in_changes_between_members_as_percent_of_their_mean_size": 9.1}}}, {"quantity": "the largest rise on the whole way from the reactants to the products, any desorption included, in eV", "methods_and_checks": ["Plane-wave PAW DFT on slabs in the DFT code, with no zero-point terms. A learned potential proposed the structures, r²SCAN+rVV10 converged them, and any other method is a single point on those. This sort of step missed our check against measurements. Against 3 measured activation energies of hydrides' and HCl's sticking on Si(001) and Ge(001), with zero-point terms added and the lowest of our mechanisms for each, r²SCAN+rVV10 was off by 0.33 eV on average (98% of their mean size), and too low in each. On the same structures the error was 0.26 eV (77%) in HSE06-D3(BJ), 0.21 eV (62%) in rev-vdW-DF2, 0.19 eV (57%) in RPBE. An apparent activation energy of sticking is only a rough measure of the saddle's energy from the gas. RPBE has no dispersion term, so can put a state that dispersion binds, as it does a large adsorbed molecule, far too high. The methods' agreement is therefore also counted without it. A value “on a cluster” is a hybrid's on the slab, corrected to the named method on a cluster that is cut from it, and so isn't independent of that hybrid's."], "members": [{"member": "at the two atoms of one dimer (bare Ge and bare Ge)", "r²SCAN+rVV10": 0.76, "HSE06-D3(BJ)": 0.86, "rev-vdW-DF2": 0.83, "RPBE": 0.82, "ωB97M-V on a cluster": 1.12}, {"member": "at the two atoms of one dimer (bare Ge and bare Sn)", "note": "Its reaction energy is for the product in which PH₂ goes to the Sn atom and H to the Ge atom, and its other values are for a path on which PH₂ goes to the Ge atom and H to the Sn atom.", "r²SCAN+rVV10": 0.98, "HSE06-D3(BJ)": 1.11, "rev-vdW-DF2": 1.03, "RPBE": 1.01, "ωB97M-V on a cluster": 1.36}], "agreement": {"margin": 0.03, "all methods but RPBE and ωB97M-V on a cluster": {"on_each_member's_sign": {"agree": 2, "disagree": 0}, "on_each_pair's_order": {"agree": 1, "disagree": 0}}, "all methods": {"on_each_member's_sign": {"agree": 2, "disagree": 0}, "on_each_pair's_order": {"agree": 1, "disagree": 0}}, "HSE06-D3(BJ) against r²SCAN+rVV10": {"on_each_member's_sign": {"agree": 2, "disagree": 0}, "on_each_pair's_order": {"agree": 1, "disagree": 0}, "mean_difference": 0.115, "mean_absolute_difference_as_percent_of_the_mean_size": 13.2, "mean_absolute_difference_in_changes_between_members_as_percent_of_their_mean_size": 13.6}, "rev-vdW-DF2 against r²SCAN+rVV10": {"on_each_member's_sign": {"agree": 2, "disagree": 0}, "on_each_pair's_order": {"agree": 1, "disagree": 0}, "mean_difference": 0.06, "mean_absolute_difference_as_percent_of_the_mean_size": 6.9, "mean_absolute_difference_in_changes_between_members_as_percent_of_their_mean_size": 9.1}, "RPBE against r²SCAN+rVV10": {"on_each_member's_sign": {"agree": 2, "disagree": 0}, "on_each_pair's_order": {"agree": 1, "disagree": 0}, "mean_difference": 0.045, "mean_absolute_difference_as_percent_of_the_mean_size": 5.2, "mean_absolute_difference_in_changes_between_members_as_percent_of_their_mean_size": 13.6}, "ωB97M-V on a cluster against r²SCAN+rVV10": {"on_each_member's_sign": {"agree": 2, "disagree": 0}, "on_each_pair's_order": {"agree": 1, "disagree": 0}, "mean_difference": 0.37, "mean_absolute_difference_as_percent_of_the_mean_size": 42.5, "mean_absolute_difference_in_changes_between_members_as_percent_of_their_mean_size": 9.1}}}, {"quantity": "the saddle's energy from the gas, in eV", "methods_and_checks": ["Plane-wave PAW DFT on slabs in the DFT code, with no zero-point terms. A learned potential proposed the structures, r²SCAN+rVV10 converged them, and any other method is a single point on those. This sort of step missed our check against measurements. Against 3 measured activation energies of hydrides' and HCl's sticking on Si(001) and Ge(001), with zero-point terms added and the lowest of our mechanisms for each, r²SCAN+rVV10 was off by 0.33 eV on average (98% of their mean size), and too low in each. On the same structures the error was 0.26 eV (77%) in HSE06-D3(BJ), 0.21 eV (62%) in rev-vdW-DF2, 0.19 eV (57%) in RPBE. An apparent activation energy of sticking is only a rough measure of the saddle's energy from the gas. RPBE has no dispersion term, so can put a state that dispersion binds, as it does a large adsorbed molecule, far too high. The methods' agreement is therefore also counted without it. A value “on a cluster” is a hybrid's on the slab, corrected to the named method on a cluster that is cut from it, and so isn't independent of that hybrid's."], "members": [{"member": "at the two atoms of one dimer (bare Ge and bare Ge)", "r²SCAN+rVV10": -0.2, "HSE06-D3(BJ)": -0.21, "rev-vdW-DF2": 0.02, "RPBE": 0.4, "ωB97M-V on a cluster": 0.14}, {"member": "at the two atoms of one dimer (bare Ge and bare Sn)", "note": "Its reaction energy is for the product in which PH₂ goes to the Sn atom and H to the Ge atom, and its other values are for a path on which PH₂ goes to the Ge atom and H to the Sn atom.", "r²SCAN+rVV10": -0.05, "HSE06-D3(BJ)": -0.01, "rev-vdW-DF2": 0.19, "RPBE": 0.59, "ωB97M-V on a cluster": 0.34}], "agreement": {"margin": 0.03, "all methods but RPBE and ωB97M-V on a cluster": {"on_each_member's_sign": {"agree": 0, "disagree": 1, "too_close_to_tell": 1}, "on_each_pair's_order": {"agree": 1, "disagree": 0}}, "all methods": {"on_each_member's_sign": {"agree": 0, "disagree": 2}, "on_each_pair's_order": {"agree": 1, "disagree": 0}}, "HSE06-D3(BJ) against r²SCAN+rVV10": {"on_each_member's_sign": {"agree": 1, "disagree": 0, "too_close_to_tell": 1}, "on_each_pair's_order": {"agree": 1, "disagree": 0}, "mean_difference": 0.015, "mean_absolute_difference_as_percent_of_the_mean_size": 20.0, "mean_absolute_difference_in_changes_between_members_as_percent_of_their_mean_size": 33.3}, "rev-vdW-DF2 against r²SCAN+rVV10": {"on_each_member's_sign": {"agree": 0, "disagree": 1, "too_close_to_tell": 1}, "on_each_pair's_order": {"agree": 1, "disagree": 0}, "mean_difference": 0.23, "mean_absolute_difference_as_percent_of_the_mean_size": 184.0, "mean_absolute_difference_in_changes_between_members_as_percent_of_their_mean_size": 13.3}, "RPBE against r²SCAN+rVV10": {"on_each_member's_sign": {"agree": 0, "disagree": 2}, "on_each_pair's_order": {"agree": 1, "disagree": 0}, "mean_difference": 0.62, "mean_absolute_difference_as_percent_of_the_mean_size": 496.0, "mean_absolute_difference_in_changes_between_members_as_percent_of_their_mean_size": 26.7}, "ωB97M-V on a cluster against r²SCAN+rVV10": {"on_each_member's_sign": {"agree": 0, "disagree": 2}, "on_each_pair's_order": {"agree": 1, "disagree": 0}, "mean_difference": 0.365, "mean_absolute_difference_as_percent_of_the_mean_size": 292.0, "mean_absolute_difference_in_changes_between_members_as_percent_of_their_mean_size": 33.3}}}, {"quantity": "the adsorption energy, in eV", "methods_and_checks": ["Plane-wave PAW DFT on slabs in the DFT code, with no zero-point terms. A learned potential proposed the structures, r²SCAN+rVV10 converged them, and any other method is a single point on those. This sort of step missed our check against measurements. Against 3 measured activation energies of hydrides' and HCl's sticking on Si(001) and Ge(001), with zero-point terms added and the lowest of our mechanisms for each, r²SCAN+rVV10 was off by 0.33 eV on average (98% of their mean size), and too low in each. On the same structures the error was 0.26 eV (77%) in HSE06-D3(BJ), 0.21 eV (62%) in rev-vdW-DF2, 0.19 eV (57%) in RPBE. An apparent activation energy of sticking is only a rough measure of the saddle's energy from the gas. RPBE has no dispersion term, so can put a state that dispersion binds, as it does a large adsorbed molecule, far too high. The methods' agreement is therefore also counted without it. A value “on a cluster” is a hybrid's on the slab, corrected to the named method on a cluster that is cut from it, and so isn't independent of that hybrid's."], "members": [{"member": "at the two atoms of one dimer (bare Ge and bare Ge)", "r²SCAN+rVV10": -0.96, "HSE06-D3(BJ)": -1.07, "rev-vdW-DF2": -0.81, "RPBE": -0.41, "ωB97M-V on a cluster": -0.98}, {"member": "at the two atoms of one dimer (bare Ge and bare Sn)", "note": "Its reaction energy is for the product in which PH₂ goes to the Sn atom and H to the Ge atom, and its other values are for a path on which PH₂ goes to the Ge atom and H to the Sn atom.", "r²SCAN+rVV10": -1.02, "HSE06-D3(BJ)": -1.12, "rev-vdW-DF2": -0.85, "RPBE": -0.42, "ωB97M-V on a cluster": -1.03}], "agreement": {"margin": 0.03, "all methods but RPBE and ωB97M-V on a cluster": {"on_each_member's_sign": {"agree": 2, "disagree": 0}, "on_each_pair's_order": {"agree": 1, "disagree": 0}}, "all methods": {"on_each_member's_sign": {"agree": 2, "disagree": 0}, "on_each_pair's_order": {"agree": 0, "disagree": 0, "too_close_to_tell": 1}}, "HSE06-D3(BJ) against r²SCAN+rVV10": {"on_each_member's_sign": {"agree": 2, "disagree": 0}, "on_each_pair's_order": {"agree": 1, "disagree": 0}, "mean_difference": -0.105, "mean_absolute_difference_as_percent_of_the_mean_size": 10.6, "mean_absolute_difference_in_changes_between_members_as_percent_of_their_mean_size": 16.7}, "rev-vdW-DF2 against r²SCAN+rVV10": {"on_each_member's_sign": {"agree": 2, "disagree": 0}, "on_each_pair's_order": {"agree": 1, "disagree": 0}, "mean_difference": 0.16, "mean_absolute_difference_as_percent_of_the_mean_size": 16.2, "mean_absolute_difference_in_changes_between_members_as_percent_of_their_mean_size": 33.3}, "RPBE against r²SCAN+rVV10": {"on_each_member's_sign": {"agree": 2, "disagree": 0}, "on_each_pair's_order": {"agree": 0, "disagree": 0, "too_close_to_tell": 1}, "mean_difference": 0.575, "mean_absolute_difference_as_percent_of_the_mean_size": 58.1, "mean_absolute_difference_in_changes_between_members_as_percent_of_their_mean_size": 83.3}, "ωB97M-V on a cluster against r²SCAN+rVV10": {"on_each_member's_sign": {"agree": 2, "disagree": 0}, "on_each_pair's_order": {"agree": 1, "disagree": 0}, "mean_difference": -0.015, "mean_absolute_difference_as_percent_of_the_mean_size": 1.5, "mean_absolute_difference_in_changes_between_members_as_percent_of_their_mean_size": 16.7}}}, {"quantity": "the reaction energy, in eV", "methods_and_checks": ["Plane-wave PAW DFT on slabs in the DFT code, with no zero-point terms. A learned potential proposed the structures, r²SCAN+rVV10 converged them, and any other method is a single point on those. This sort of step missed our check against measurements. Against 3 measured activation energies of hydrides' and HCl's sticking on Si(001) and Ge(001), with zero-point terms added and the lowest of our mechanisms for each, r²SCAN+rVV10 was off by 0.33 eV on average (98% of their mean size), and too low in each. On the same structures the error was 0.26 eV (77%) in HSE06-D3(BJ), 0.21 eV (62%) in rev-vdW-DF2, 0.19 eV (57%) in RPBE. An apparent activation energy of sticking is only a rough measure of the saddle's energy from the gas. RPBE has no dispersion term, so can put a state that dispersion binds, as it does a large adsorbed molecule, far too high. The methods' agreement is therefore also counted without it. A value “on a cluster” is a hybrid's on the slab, corrected to the named method on a cluster that is cut from it, and so isn't independent of that hybrid's."], "members": [{"member": "at the two atoms of one dimer (bare Ge and bare Ge)", "r²SCAN+rVV10": -1.73, "HSE06-D3(BJ)": -1.8, "rev-vdW-DF2": -1.35, "RPBE": -1.01, "ωB97M-V on a cluster": -1.79}, {"member": "at the two atoms of one dimer (bare Ge and bare Sn)", "note": "Its reaction energy is for the product in which PH₂ goes to the Sn atom and H to the Ge atom, and its other values are for a path on which PH₂ goes to the Ge atom and H to the Sn atom.", "r²SCAN+rVV10": -1.47, "HSE06-D3(BJ)": -1.52, "rev-vdW-DF2": -1.08, "RPBE": -0.79}], "agreement": {"margin": 0.03, "all methods but RPBE and ωB97M-V on a cluster": {"on_each_member's_sign": {"agree": 2, "disagree": 0}, "on_each_pair's_order": {"agree": 1, "disagree": 0}}, "all methods": {"on_each_member's_sign": {"agree": 2, "disagree": 0}, "on_each_pair's_order": {"agree": 1, "disagree": 0}}, "HSE06-D3(BJ) against r²SCAN+rVV10": {"on_each_member's_sign": {"agree": 2, "disagree": 0}, "on_each_pair's_order": {"agree": 1, "disagree": 0}, "mean_difference": -0.06, "mean_absolute_difference_as_percent_of_the_mean_size": 3.8, "mean_absolute_difference_in_changes_between_members_as_percent_of_their_mean_size": 7.7}, "rev-vdW-DF2 against r²SCAN+rVV10": {"on_each_member's_sign": {"agree": 2, "disagree": 0}, "on_each_pair's_order": {"agree": 1, "disagree": 0}, "mean_difference": 0.385, "mean_absolute_difference_as_percent_of_the_mean_size": 24.1, "mean_absolute_difference_in_changes_between_members_as_percent_of_their_mean_size": 3.8}, "RPBE against r²SCAN+rVV10": {"on_each_member's_sign": {"agree": 2, "disagree": 0}, "on_each_pair's_order": {"agree": 1, "disagree": 0}, "mean_difference": 0.7, "mean_absolute_difference_as_percent_of_the_mean_size": 43.8, "mean_absolute_difference_in_changes_between_members_as_percent_of_their_mean_size": 15.4}}}]}